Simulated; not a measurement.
{"formula": "Cu2C3N3H3I2", "space_group": "Cmc2_1", "property": "Bader charges", "method": {"name": "r²SCAN, with Bader's analysis of the density", "program": "our DFT code", "known_error": "In our tests on over 100 crystals, our DFT code's and VASP's mean charges of an element differed by 0.01 e in the median, and by about 0.3 e at most, in perchlorates, where our DFT code's match a calculation with all the electrons."}, "notes": ["A Bader charge is not an oxidation state: in a salt it's usually smaller, and in an alloy it also counts how the atoms share the space.", "Our own script averages the atoms' charges, and gives any maximum of the density on a bond between two like atoms of a non-metal or metalloid to those atoms.", "The values leave out spin–orbit coupling.", "The remaining notes are on the crystal's structure and ground state.", "r²SCAN binds monovalent Cu in halides too weakly against divalent Cu and the metal, by 0.3 to 0.5 eV for each Cu atom in our tests against measurement. So it makes the real CuCl, CuBr and CuI unstable, and halides with less Cu too stable.", "r²SCAN puts Cu's and Ag's filled d levels too high, so such a compound's gap is typically 0.6 to 1.1 eV too narrow, and can close."], "structure": {"cell": {"a": 15.532, "b": 7.729, "c": 6.934}, "sites": [["Cu", "8b", 0.1862, 0.1623, 0], ["C", "4a", 0, 0.2052, 0.0378], ["C", "8b", 0.0723, 0.3952, 0.2251], ["N", "4a", 0, 0.4644, 0.2909], ["N", "8b", 0.0759, 0.2645, 0.098], ["H", "4a", 0, 0.1014, 0.9327], ["H", "8b", 0.1331, 0.4472, 0.2755], ["I", "8b", 0.1823, 0.1604, 0.622]], "relaxed_in": "r²SCAN", "starting_structure": "a measured one from the Crystallography Open Database"}, "values": {"mean_charges_e": {"Cu": 0.48, "C": 1.18, "N": -1.31, "H": 0.12, "I": -0.46}, "mean_basin_volumes_Å3": {"Cu": 15.7, "C": 7.8, "N": 14.6, "H": 6.3, "I": 43.1}}, "ground_state": {"method": "r²SCAN", "program": "our DFT code", "energy_above_hull_meV_per_atom": 179, "magnetic_order": "none"}, "run_times": {"this_property": ["Our DFT code, r²SCAN single point with Bader charges (26 atoms, 90 k-points): 27 s on 16 vCPUs (AMD EPYC)."]}}